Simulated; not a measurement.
{"subject": "Diffusion of Mg along the coincidence interface of Ir(111) with N-terminated TiN(111)", "series": ["Solutes and the host's own atoms diffusing along the coincidence interface of Ir(111) with N-terminated TiN(111), in which the moving element changes", "Diffusion of Mg along interfaces of Ir (fcc), in which the liner or cap changes"], "method": "Plane-wave PAW r²SCAN, at a cutoff of 570 eV, with no spin–orbit coupling, zero-point energy, tunnelling or entropy. The periodic cell has 184 sites and one defect, 10.9 Å from its images. Its size is fixed, as are the atoms at its second interface, 12.8 Å away through the Ir and 9.0 Å on the other side. The perfect crystal's cell has 108 sites, and meshes that are about as dense. A learned potential proposed the defect's forms and the hops between them, some of several atoms at once, from 4.5 Å into the Ir, where heights are negative, to 1.0 Å beyond the interface. The guest wasn't tried on the sites of the TiN or inside that, where it may lie lower. An optimiser of ours then relaxed on r²SCAN's forces the forms that might be lowest, and the forms and saddles of the lowest routes, aiming at 0.03 eV/Å, on 4 k-points and with a Gaussian smearing of 0.25 eV. Those runs had no spin. It passed by those of the host's hops that the potential, corrected by the case's DFT results, put about 0.3 eV or more under their route's top. For some lesser hop it found only a path that stays under the route's top, and no saddle. Hops in which atoms pass from site to site in a ring round the cell were left out. Each relaxed hop was traced from end to end, in steps that move no atom by more than about 1 Å, so a short one may have no points but its ends and its top. No frequencies were calculated. Each energy is a single point on 25 k-points, with a search for lower electronic states, extrapolated from a smearing of 0.15 eV. There the program solves a few k-points and interpolates to the rest, and the search's trials take a coarser mesh. The other methods are such single points on r²SCAN's deciding structures, on 25 k-points, scaled to their own volume of Ir: PBEsol (480 eV, lengths × 0.9959) and RPBE (480 eV, lengths × 1.011). Lengths, charges and moments are r²SCAN's. A route is a chain of hops that carries Mg on without end, at least partly along the named direction, and its migration barrier is its highest point over that defect's lowest form. A guest and its vacancy or extra atom travel together, within about half the cell's width, so routes on which they part are left out. Each activation energy counts from the lowest state in its own cell, so where the interface binds the mover it can have a higher one than the crystal and still carry more. An activation energy adds the cost of forming that defect from the lowest state of Mg in the same cell, with the host's atoms taken from or given to the perfect crystal.", "known_errors": "In random cases without a gap, a second search, twice as hard and on another potential, changed the easiest direction's value by 0.03 eV on average (2% of the mean value), and by over 0.1 eV in 4 of 32, and the other direction's by 0.02 eV on average (1% of the mean value), and by over 0.1 eV in 3 of 32. In tests, mostly of metals' grain boundaries, a new search in a cell of about twice the area changed the easiest direction's value by 0.15 eV on average (8% of the mean value), and by over 0.1 eV in 7 of 12, and the other direction's by 0.13 eV on average (6% of the mean value), and by over 0.1 eV in 3 of 11. One ordered boundary or interface at 0 K isn't a real one, which is more disordered and has many routes.", "lab_check": "This sort missed its lab check, of activation energies along wires' interfaces. Differences between liners or caps were off by 0.39 eV, or 128% of their measured size. Real liners and caps are often amorphous, and ours are crystals.", "clean_interface": {"method": "r²SCAN", "surface_cells_of_wire_and_partner": [16, 13], "angle_between_their_shortest_lattice_vectors_deg": 13.9, "wire_strain_percent": 0, "partner_principal_strains_percent": [0.8, 0.8], "wire_thickness_A": 12.8, "partner_thickness_A": 8.9, "wire_atoms_in_a_full_layer": 16, "wire_atoms_added_at_the_interface": -3, "wires_outer_layers": [{"atoms": 13, "spacing_from_the_partners_first_layer_A": 1.87}], "pairs_across_the_interface": {"Ir-N": {"shortest_A": 1.98, "within_2.54_A": {"pairs_per_nm2": 12.7, "mean_A": 2.0}}, "Ir-Ti": {"shortest_A": 2.95, "within_3.61_A": {"pairs_per_nm2": 29.3, "mean_A": 3.27}}}, "work_of_separation_J_m2": 2.52, "parted_face": "The faces keep the interface's own arrangement or number of atoms, so they aren't both perfect.", "work_of_adhesion_against_a_perfect_face_J_m2": 1.86, "work_of_parting_one_layer_within_the_wire_J_m2": 4.74, "found_by": "learned potentials' searches over translations and the number of the wire's atoms, with the lowest forms relaxed in r²SCAN. The orientation and termination were chosen, and the interface was kept sharp."}, "in_the_perfect_crystal": [{"defect": "Mg on a site", "searched": {"PET-MAD": {"starts": 5, "forms": 1}, "r²SCAN": {"forms": 1}}, "forms": [{"form": "A", "Mg": {"neighbours_A": {"Ir": [2.73, 2.73, 2.73, 2.73, 2.73, 2.73, 2.73, 2.73, 2.73, 2.73, 2.73, 2.73]}, "next_atom_beyond_those_A": 3.82, "Voronoi_volume_A3": 14.4, "from_the_nearest_Ir_site_A": 0.0, "Bader_charge_e": 1.64}, "over_the_lowest_form_eV": {"r²SCAN": 0.0}}], "lowest_form_over_the_lowest_state_of_Mg_here_eV": {"r²SCAN": 0.0, "PBEsol": 0.0, "RPBE": 0.0}}, {"defect": "Mg in place of Ir, with one Ir vacancy", "searched": {"PET-MAD": {"starts": 20, "forms": 5, "paths": 14}, "r²SCAN": {"forms": 4, "paths": 2, "further_tops_looked_at": 1}}, "forms": [{"form": "A", "Mg": {"neighbours_A": {"Ir": [2.72, 2.72, 2.72, 2.72, 2.73, 2.73, 2.75, 2.75, 2.75, 2.75, 2.75, 2.79]}, "next_atom_beyond_those_A": 3.79, "Voronoi_volume_A3": 14.5, "from_the_nearest_Ir_site_A": 0.04, "Bader_charge_e": 1.65}, "emptiest_Ir_site_before_it_was_emptied": {"neighbours_A": {"Ir": [2.72, 2.72, 2.72, 2.72, 2.72, 2.72, 2.72, 2.72, 2.72, 2.72, 2.72, 2.72]}, "next_atom_beyond_those_A": 3.84, "Voronoi_volume_A3": 14.2}, "nearest_atom_to_that_site_now_A": 2.64, "Mg_to_that_A": 5.39, "over_the_lowest_form_eV": {"r²SCAN": 0.0}}, {"form": "B", "Mg": {"neighbours_A": {"Ir": [2.73, 2.73, 2.73, 2.73, 2.73, 2.73, 2.73, 2.73, 2.73, 2.73, 2.73, 2.73]}, "next_atom_beyond_those_A": 3.82, "Voronoi_volume_A3": 14.4, "from_the_nearest_Ir_site_A": 0.01, "Bader_charge_e": 1.64}, "emptiest_Ir_site_before_it_was_emptied": {"neighbours_A": {"Ir": [2.72, 2.72, 2.72, 2.72, 2.72, 2.72, 2.72, 2.72, 2.72, 2.72, 2.72, 2.72]}, "next_atom_beyond_those_A": 3.84, "Voronoi_volume_A3": 14.2}, "nearest_atom_to_that_site_now_A": 2.67, "Mg_to_that_A": 7.19, "over_the_lowest_form_eV": {"r²SCAN": 0.03}}, {"form": "C", "Mg": {"neighbours_A": {"Ir": [2.72, 2.72, 2.73, 2.73, 2.73, 2.73, 2.73, 2.73, 2.73, 2.73, 2.75, 2.75]}, "next_atom_beyond_those_A": 3.82, "Voronoi_volume_A3": 14.4, "from_the_nearest_Ir_site_A": 0.01, "Bader_charge_e": 1.64}, "emptiest_Ir_site_before_it_was_emptied": {"neighbours_A": {"Ir": [2.72, 2.72, 2.72, 2.72, 2.72, 2.72, 2.72, 2.72, 2.72, 2.72, 2.72, 2.72]}, "next_atom_beyond_those_A": 3.84, "Voronoi_volume_A3": 14.2}, "nearest_atom_to_that_site_now_A": 2.67, "Mg_to_that_A": 4.7, "over_the_lowest_form_eV": {"r²SCAN": 0.13}}, {"form": "D", "Mg": {"neighbours_A": {"Ir": [2.68, 2.68, 2.68, 2.68, 2.72, 2.72, 2.8, 2.8, 2.8, 2.8, 2.87]}, "next_atom_beyond_those_A": 3.67, "Voronoi_volume_A3": 16.0, "from_the_nearest_Ir_site_A": 0.16, "Bader_charge_e": 1.64}, "emptiest_Ir_site_before_it_was_emptied": {"neighbours_A": {"Ir": [2.72, 2.72, 2.72, 2.72, 2.72, 2.72, 2.72, 2.72, 2.72, 2.72, 2.72, 2.72]}, "next_atom_beyond_those_A": 3.84, "Voronoi_volume_A3": 14.2}, "nearest_atom_to_that_site_now_A": 2.56, "Mg_to_that_A": 2.56, "over_the_lowest_form_eV": {"r²SCAN": 0.13}}], "lowest_form_over_the_lowest_state_of_Mg_here_eV": {"r²SCAN": 1.59, "PBEsol": 1.84, "RPBE": 1.51}, "main_hops": [{"hop": 1, "between_forms": ["D", "D"], "atoms_that_move_A": [["Mg", 2.4]], "Mg_at_the_top": {"neighbours_A": {"Ir": [2.48, 2.48, 2.48, 2.48]}, "next_atom_beyond_those_A": 2.98, "Voronoi_volume_A3": 17.9, "Bader_charge_e": 1.63}, "top_over_its_two_ends_eV": {"r²SCAN": [0.8, 0.8]}, "top_over_the_lowest_form_eV": {"r²SCAN": 0.93}}, {"hop": 2, "between_forms": ["D", "C"], "atoms_that_move_A": [["Ir", 2.63]], "Ir_at_the_top": {"neighbours_A": {"Ir": [2.47, 2.48, 2.49, 2.51, 2.85, 2.92, 2.94, 2.97]}, "next_atom_beyond_those_A": 3.45, "Voronoi_volume_A3": 17.7, "Bader_charge_e": 0.06}, "top_over_its_two_ends_eV": {"r²SCAN": [2.53, 2.53]}, "top_over_the_lowest_form_eV": {"r²SCAN": 2.66}}], "lowest_route_in_any_direction": {"hops_in_a_repeat": 7, "repeat_A": 2.72, "highest_hop": 2, "migration_barrier_eV": {"r²SCAN": 2.66, "PBEsol": 2.75, "RPBE": 2.46}}}, {"defect": "Mg as an interstitial, or on a site beside an interstitial Ir atom", "not_calculated": "The learned potential put this defect's forms, and any routes that it found, over 1 eV above another's."}], "at_the_interface": [{"defect": "Mg on a site", "searched": {"PET-MAD": {"starts": 45, "forms": 29}, "r²SCAN": {"forms": 2}}, "forms": [{"form": "A", "Mg": {"height_A": -0.85, "neighbours_A": {"N": [2.0]}, "next_atom_beyond_those_A": 2.64, "Voronoi_volume_A3": 17.1, "from_the_nearest_Ir_site_A": 0.33, "Bader_charge_e": 1.67}, "over_the_lowest_form_eV": {"r²SCAN": 0.0}}, {"form": "B", "Mg": {"height_A": -0.78, "neighbours_A": {"N": [2.05]}, "next_atom_beyond_those_A": 2.58, "Voronoi_volume_A3": 17.1, "from_the_nearest_Ir_site_A": 0.17, "Bader_charge_e": 1.66}, "over_the_lowest_form_eV": {"r²SCAN": 0.03}}], "lowest_form_over_the_lowest_state_of_Mg_here_eV": {"r²SCAN": 0.22, "RPBE": 0.04}}, {"defect": "Mg in place of Ir, with one Ir vacancy", "searched": {"PET-MAD": {"starts": 292, "forms": 354, "paths": 461}, "r²SCAN": {"forms": 49, "paths": 28, "further_tops_looked_at": 2}}, "forms": [{"form": "A", "Mg": {"height_A": -0.54, "neighbours_A": {"N": [2.13, 2.17, 2.32]}, "next_atom_beyond_those_A": 2.64, "Voronoi_volume_A3": 18.0, "from_the_nearest_Ir_site_A": 1.38, "Bader_charge_e": 1.7}, "emptiest_Ir_site_before_it_was_emptied": {"height_A": -0.92, "neighbours_A": {"N": [2.01]}, "next_atom_beyond_those_A": 2.6, "Voronoi_volume_A3": 15.1}, "nearest_atom_to_that_site_now_A": 1.65, "Mg_to_that_A": 1.65, "over_the_lowest_form_eV": {"r²SCAN": 0.0}}, {"form": "B", "Mg": {"height_A": -0.65, "neighbours_A": {"N": [2.13, 2.22]}, "next_atom_beyond_those_A": 2.68, "Voronoi_volume_A3": 17.8, "from_the_nearest_Ir_site_A": 0.88, "Bader_charge_e": 1.69}, "emptiest_Ir_site_before_it_was_emptied": {"height_A": -0.91, "neighbours_A": {"N": [2.0]}, "next_atom_beyond_those_A": 2.58, "Voronoi_volume_A3": 14.3}, "nearest_atom_to_that_site_now_A": 1.89, "Mg_to_that_A": 1.89, "over_the_lowest_form_eV": {"r²SCAN": 0.04}}, {"form": "C", "Mg": {"height_A": -1.48, "neighbours_A": {"N": [2.27]}, "next_atom_beyond_those_A": 3.07, "Voronoi_volume_A3": 22.1, "from_the_nearest_Ir_site_A": 1.3, "Bader_charge_e": 1.68}, "emptiest_Ir_site_before_it_was_emptied": {"height_A": -3.12, "neighbours_A": {"Ir": [2.52, 2.64, 2.67, 2.69, 2.69, 2.7, 2.7, 2.72, 2.74, 2.74]}, "next_atom_beyond_those_A": 3.81, "Voronoi_volume_A3": 15.8}, "nearest_atom_to_that_site_now_A": 1.64, "Mg_to_that_A": 1.64, "over_the_lowest_form_eV": {"r²SCAN": 0.06}}, {"form": "D", "Mg": {"height_A": -0.67, "neighbours_A": {"N": [2.15, 2.2]}, "next_atom_beyond_those_A": 2.77, "Voronoi_volume_A3": 16.8, "from_the_nearest_Ir_site_A": 0.66, "Bader_charge_e": 1.68}, "emptiest_Ir_site_before_it_was_emptied": {"height_A": -0.92, "neighbours_A": {"N": [2.01]}, "next_atom_beyond_those_A": 2.6, "Voronoi_volume_A3": 15.1}, "nearest_atom_to_that_site_now_A": 2.11, "Mg_to_that_A": 2.15, "over_the_lowest_form_eV": {"r²SCAN": 0.3}}, {"form": "E", "Mg": {"height_A": -0.79, "neighbours_A": {"N": [2.04]}, "next_atom_beyond_those_A": 2.53, "Voronoi_volume_A3": 17.0, "from_the_nearest_Ir_site_A": 0.16, "Bader_charge_e": 1.66}, "emptiest_Ir_site_before_it_was_emptied": {"height_A": -0.94, "neighbours_A": {"N": [1.98]}, "next_atom_beyond_those_A": 2.57, "Voronoi_volume_A3": 15.8}, "nearest_atom_to_that_site_now_A": 2.06, "Mg_to_that_A": 2.86, "over_the_lowest_form_eV": {"r²SCAN": 0.73}}, {"form": "F", "Mg": {"height_A": -0.73, "neighbours_A": {"N": [2.08, 2.33]}, "next_atom_beyond_those_A": 2.77, "Voronoi_volume_A3": 16.1, "from_the_nearest_Ir_site_A": 0.32, "Bader_charge_e": 1.67}, "emptiest_Ir_site_before_it_was_emptied": {"height_A": -0.94, "neighbours_A": {"N": [1.99]}, "next_atom_beyond_those_A": 2.65, "Voronoi_volume_A3": 13.6}, "nearest_atom_to_that_site_now_A": 2.01, "Mg_to_that_A": 2.65, "over_the_lowest_form_eV": {"r²SCAN": 1.16}}, {"form": "G", "Mg": {"height_A": -0.74, "neighbours_A": {"N": [2.05]}, "next_atom_beyond_those_A": 2.52, "Voronoi_volume_A3": 14.9, "from_the_nearest_Ir_site_A": 1.93, "Bader_charge_e": 1.68}, "emptiest_Ir_site_before_it_was_emptied": {"height_A": -0.92, "neighbours_A": {"N": [2.01]}, "next_atom_beyond_those_A": 2.6, "Voronoi_volume_A3": 15.1}, "nearest_atom_to_that_site_now_A": 1.93, "Mg_to_that_A": 1.93, "host_atoms_well_off_their_sites": 1, "over_the_lowest_form_eV": {"r²SCAN": 1.8}}], "lowest_form_over_the_lowest_state_of_Mg_here_eV": {"r²SCAN": 0.82}, "main_hops": [{"hop": 1, "between_forms": ["G", "D"], "atoms_that_move_A": [["Ir", 2.88], ["Mg", 2.15], ["Ir", 1.65]], "Mg_at_the_top": {"height_A": -0.84, "neighbours_A": {"N": [2.0]}, "next_atom_beyond_those_A": 2.68, "Voronoi_volume_A3": 16.4, "Bader_charge_e": 1.67}, "top_over_its_two_ends_eV": {"r²SCAN": [0.65, 2.15]}, "top_over_the_lowest_form_eV": {"r²SCAN": 2.45}}, {"hop": 2, "between_forms": ["E", "F"], "atoms_that_move_A": [["Ir", 2.81]], "Ir_at_the_top": {"height_A": -0.91, "neighbours_A": {"N": [1.97]}, "next_atom_beyond_those_A": 2.47, "Voronoi_volume_A3": 16.5, "Bader_charge_e": 0.09}, "top_over_its_two_ends_eV": {"r²SCAN": [1.74, 1.31]}, "top_over_the_lowest_form_eV": {"r²SCAN": 2.46}}, {"hop": 3, "between_forms": ["one that isn't listed", "one that isn't listed"], "atoms_that_move_A": [["Ir", 1.15]], "Ir_at_the_top": {"height_A": -0.66, "neighbours_A": {"N": [2.11, 2.28, 2.5], "Ir": [2.67, 2.68], "Ti": [2.7]}, "next_atom_beyond_those_A": 2.78, "Voronoi_volume_A3": 14.1, "Bader_charge_e": 0.31}, "top_over_the_lowest_form_eV": {"r²SCAN": 2.51}}], "lowest_route_along_[-101]": {"hops_in_a_repeat": 24, "repeat_A": {"[-101]": 5.44, "[1-21]": 9.42}, "highest_hop": 3, "migration_barrier_eV": {"r²SCAN": 2.51, "PBEsol": 2.5, "RPBE": 2.36}}, "lowest_route_along_[1-21]": {"hops_in_a_repeat": 24, "repeat_A": {"[-101]": 5.44, "[1-21]": 9.42}, "highest_hop": 3, "migration_barrier_eV": {"r²SCAN": 2.51, "PBEsol": 2.5, "RPBE": 2.36}}}, {"defect": "Mg as an interstitial, or on a site beside an interstitial Ir atom", "searched": {"PET-MAD": {"starts": 328, "forms": 159, "paths": 487}, "r²SCAN": {"forms": 35, "paths": 12, "further_tops_looked_at": 16}}, "forms": [{"form": "A", "Mg": {"height_A": -0.63, "neighbours_A": {"N": [2.14, 2.26, 2.46], "Ir": [2.61, 2.65, 2.67]}, "next_atom_beyond_those_A": 2.87, "Voronoi_volume_A3": 14.1, "from_the_nearest_Ir_site_A": 2.52, "Bader_charge_e": 1.68}, "over_the_lowest_form_eV": {"r²SCAN": 0.0}}, {"form": "B", "Mg": {"height_A": -0.64, "neighbours_A": {"N": [2.14, 2.24]}, "next_atom_beyond_those_A": 2.53, "Voronoi_volume_A3": 14.0, "from_the_nearest_Ir_site_A": 2.3, "Bader_charge_e": 1.68}, "host_atoms_well_off_their_sites": 1, "over_the_lowest_form_eV": {"r²SCAN": 0.08}}, {"form": "C", "Mg": {"height_A": -0.71, "neighbours_A": {"N": [2.13, 2.2]}, "next_atom_beyond_those_A": 2.6, "Voronoi_volume_A3": 14.4, "from_the_nearest_Ir_site_A": 0.61, "Bader_charge_e": 1.67}, "Ir_atom_farthest_off_a_site": {"height_A": -0.9, "neighbours_A": {"N": [2.11]}, "next_atom_beyond_those_A": 2.6, "Voronoi_volume_A3": 14.1, "from_the_nearest_Ir_site_A": 2.11}, "Mg_to_that_A": 2.63, "host_atoms_well_off_their_sites": 1, "over_the_lowest_form_eV": {"r²SCAN": 0.22}}, {"form": "D", "Mg": {"height_A": -0.69, "neighbours_A": {"N": [2.14, 2.28]}, "next_atom_beyond_those_A": 2.58, "Voronoi_volume_A3": 14.2, "from_the_nearest_Ir_site_A": 0.67, "Bader_charge_e": 1.67}, "Ir_atom_farthest_off_a_site": {"height_A": -0.87, "neighbours_A": {"N": [2.22, 2.44, 2.8], "Ir": [2.6, 2.67, 2.68, 2.7, 2.72, 2.75, 2.97], "Mg": [2.64], "Ti": [2.83]}, "next_atom_beyond_those_A": 3.52, "Voronoi_volume_A3": 13.7, "from_the_nearest_Ir_site_A": 2.25}, "Mg_to_that_A": 2.64, "host_atoms_well_off_their_sites": 2, "over_the_lowest_form_eV": {"r²SCAN": 0.52}}, {"form": "E", "Mg": {"height_A": -0.78, "neighbours_A": {"N": [2.03]}, "next_atom_beyond_those_A": 2.61, "Voronoi_volume_A3": 15.7, "from_the_nearest_Ir_site_A": 0.25, "Bader_charge_e": 1.66}, "Ir_atom_farthest_off_a_site": {"height_A": -0.99, "neighbours_A": {"N": [2.24, 2.65, 2.97], "Ir": [2.55, 2.59, 2.59, 2.65, 2.66, 2.69, 2.84, 2.99]}, "next_atom_beyond_those_A": 3.1, "Voronoi_volume_A3": 14.2, "from_the_nearest_Ir_site_A": 2.34}, "Mg_to_that_A": 5.36, "host_atoms_well_off_their_sites": 1, "over_the_lowest_form_eV": {"r²SCAN": 0.94}}, {"form": "F", "Mg": {"height_A": -0.67, "neighbours_A": {"N": [2.13, 2.19]}, "next_atom_beyond_those_A": 2.55, "Voronoi_volume_A3": 14.2, "from_the_nearest_Ir_site_A": 2.42, "Bader_charge_e": 1.67}, "host_atoms_well_off_their_sites": 2, "over_the_lowest_form_eV": {"r²SCAN": 1.53}}], "lowest_form_over_the_lowest_state_of_Mg_here_eV": {"r²SCAN": 0.0, "PBEsol": 0.0, "RPBE": 0.0}, "main_hops": [{"hop": 1, "between_forms": ["F", "E"], "atoms_that_move_A": [["Mg", 2.72], ["Ir", 1.77]], "Mg_at_the_top": {"height_A": -0.64, "neighbours_A": {"N": [2.06, 2.2]}, "next_atom_beyond_those_A": 2.43, "Voronoi_volume_A3": 14.9, "Bader_charge_e": 1.67}, "top_over_its_two_ends_eV": {"r²SCAN": [0.51, 1.1]}, "top_over_the_lowest_form_eV": {"r²SCAN": 2.04}}, {"hop": 2, "between_forms": ["C", "D"], "atoms_that_move_A": [["Ir", 2.56]], "Ir_at_the_top": {"height_A": -0.99, "neighbours_A": {"N": [1.99]}, "next_atom_beyond_those_A": 2.43, "Voronoi_volume_A3": 16.4, "Bader_charge_e": -0.01}, "top_over_its_two_ends_eV": {"r²SCAN": [1.92, 1.63]}, "top_over_the_lowest_form_eV": {"r²SCAN": 2.15}}], "lowest_route_along_[-101]": {"hops_in_a_repeat": 15, "repeat_A": {"[-101]": 5.44, "[1-21]": 9.42}, "highest_hop": 2, "migration_barrier_eV": {"r²SCAN": 2.15, "PBEsol": 2.33, "RPBE": 1.99}}, "lowest_route_along_[1-21]": {"hops_in_a_repeat": 15, "repeat_A": {"[-101]": 5.44, "[1-21]": 9.42}, "highest_hop": 2, "migration_barrier_eV": {"r²SCAN": 2.15, "PBEsol": 2.33, "RPBE": 1.99}}}], "result": {"in the perfect crystal": {"carried_in_r²SCAN_by": "Mg in place of Ir, with one Ir vacancy", "activation_energy_eV": {"r²SCAN": 4.26, "PBEsol": 4.59, "RPBE": 3.97}}, "along [-101]": {"carried_in_r²SCAN_by": "Mg as an interstitial, or on a site beside an interstitial Ir atom", "activation_energy_eV": {"r²SCAN": 2.15, "PBEsol": 2.33, "RPBE": 1.99}}, "along [1-21]": {"carried_in_r²SCAN_by": "Mg as an interstitial, or on a site beside an interstitial Ir atom", "activation_energy_eV": {"r²SCAN": 2.15, "PBEsol": 2.33, "RPBE": 1.99}}, "segregation_energy_eV_negative_if_bound": {"r²SCAN": -1.44, "RPBE": -1.26}, "easiest_top_over_the_lowest_state_in_the_perfect_crystal_eV": {"r²SCAN": 0.71, "RPBE": 0.73}, "easiest_direction_less_the_perfect_crystal_eV": {"r²SCAN": -2.11, "PBEsol": -2.27, "RPBE": -1.98}, "with_the_segregation_energy_counted": {"about": "That difference plus the segregation energy is the change in the activation energy of the flux of Mg, while it's dilute and in equilibrium with the perfect crystal. A strongly bound one soon fills its sites, and then gains less.", "easiest_direction_less_the_perfect_crystal_eV": {"r²SCAN": -3.55, "PBEsol": -4.1, "RPBE": -3.24}, "agreement": "The methods agree on the sign. In r²SCAN, PBEsol and RPBE that flux has a lower activation energy along the interface. They span 0.86 eV, or 21% of the largest."}, "log10_rates": {"about": "The common logarithm of (kT/h) exp(−E/kT), per second, with that activation energy as E. The prefactor is assumed, and entropies and correlation are left out, so it may be off by a few powers of ten.", "at_100_C": {"easiest direction": {"r²SCAN": -16.1, "PBEsol": -18.6, "RPBE": -14.0, "spread": 4.6}, "perfect crystal": {"r²SCAN": -44.6, "PBEsol": -49.1, "RPBE": -40.7, "spread": 8.4}}, "at_400_C": {"easiest direction": {"r²SCAN": -2.9, "PBEsol": -4.3, "RPBE": -1.8, "spread": 2.5}, "perfect crystal": {"r²SCAN": -18.7, "PBEsol": -21.2, "RPBE": -16.6, "spread": 4.6}}}}, "structures": {"of": "Mg as an interstitial, or on a site beside an interstitial Ir atom, at the interface, relaxed in r²SCAN", "cell_A": [[10.8748, 0.0, 0.0], [-5.4374, 9.4178, 0.0], [0.0246, 1.0838, 21.7513]], "interface_at_z_A": 10.88, "symbols": "Ti Ti Ti Ti Ti Ti Ti Ti Ti Ti Ti Ti Ti N N N N N N N N N N N N N Ir Ir Ir Ir Ir Ir Ir Ir Ir Ir Ir Ir Ir Ir Ir Ir N N N N N N N N N N N N N Ti Ti Ti Ti Ti Ti Ti Ti Ti Ti Ti Ti Ti N N N N N N N N N N N N N Ti Ti Ti Ti Ti Ti Ti Ti Ti Ti Ti Ti Ti N N N N N N N N N N N N N Ir Ir Ir Ir Ir Ir Ir Ir Ir Ir Ir Ir Ir Ir Ir Ir Ir Ir Ir Ir Ir Ir Ir Ir Ir Ir Ir Ir Ir Ir Ir Ir Ir Ir Ir Ir Ir Ir Ir Ir Ir Ir Ir Ir Ir Ir Ir Ir Ir Ir Ir Ir Ir Ir Ir Ir Ir Ir Ir Ir Ir Ir Ir Ir Ir Ir Ir Ir Ir Ir Ir Ir Ir Ir Ir Ir Ir Mg", "lowest_form_A": [[-1.74, 6.81, 17.89], [-3.87, 8.96, 17.81], [6.26, 5.95, 17.87], [-0.41, 1.74, 17.83], [4.16, 8.18, 17.8], [3.39, 5.27, 17.8], [8.43, 3.88, 17.87], [7.55, 0.94, 17.8], [1.25, 7.51, 17.8], [0.48, 4.67, 17.81], [5.47, 3.04, 17.79], [-0.9, 9.64, 17.83], [2.5, 2.42, 17.76], [-3.46, 7.29, 18.78], [5.38, 9.48, 18.75], [4.62, 6.47, 18.8], [8.8, 2.2, 18.81], [2.51, 8.69, 18.97], [1.76, 5.81, 18.75], [6.7, 4.22, 18.77], [5.82, 1.37, 18.75], [-0.46, 7.97, 18.8], [-1.16, 5.14, 18.77], [3.79, 3.55, 18.68], [-2.59, 10.16, 18.69], [0.88, 2.96, 18.69], [5.29, 10.16, 20.67], [9.23, 3.09, 20.64], [7.95, 5.56, 20.82], [6.76, 7.88, 20.67], [-2.85, 10.26, 20.67], [1.11, 3.15, 20.68], [-0.32, 5.43, 20.66], [-1.41, 7.91, 20.64], [-0.14, 10.37, 20.66], [3.84, 3.27, 20.67], [2.39, 5.57, 20.67], [1.18, 7.92, 20.71], [2.51, 10.25, 20.71], [6.53, 3.37, 20.66], [5.17, 5.69, 20.64], [3.86, 7.93, 20.71], [8.75, 2.16, 11.78], [6.62, 4.36, 11.8], [5.88, 1.45, 11.76], [4.62, 6.56, 11.75], [3.76, 3.58, 11.67], [2.99, 0.68, 11.88], [2.55, 8.68, 11.75], [1.66, 5.76, 11.84], [0.78, 2.87, 11.79], [5.44, 9.46, 11.76], [-0.38, 7.92, 11.9], [-1.3, 5.08, 11.91], [-3.32, 7.28, 11.9], [-0.87, 3.36, 12.78], [7.89, 5.56, 12.77], [7.12, 2.69, 12.76], [5.85, 7.76, 12.78], [4.95, 4.9, 12.71], [4.22, 1.89, 12.79], [3.77, 9.91, 12.78], [2.92, 7.0, 12.73], [2.1, 4.04, 12.67], [1.28, 1.17, 12.75], [0.89, 9.18, 12.75], [0.01, 6.23, 12.8], [-2.03, 8.43, 12.8], [8.36, 3.86, 14.11], [6.26, 6.04, 14.1], [5.44, 3.12, 14.08], [4.19, 8.21, 14.07], [3.36, 5.3, 14.06], [2.51, 2.42, 14.06], [7.53, 0.95, 14.08], [1.27, 7.48, 14.1], [0.41, 4.58, 14.11], [-0.43, 1.69, 14.08], [-0.82, 9.64, 14.11], [-1.68, 6.75, 14.15], [-3.77, 8.94, 14.12], [-1.27, 5.07, 15.32], [-3.37, 7.25, 15.32], [6.68, 4.32, 15.3], [5.4, 9.45, 15.29], [4.62, 6.54, 15.29], [3.79, 3.62, 15.24], [8.75, 2.16, 15.3], [2.53, 8.68, 15.29], [1.72, 5.8, 15.28], [0.82, 2.91, 15.26], [5.87, 1.4, 15.28], [-0.39, 7.96, 15.32], [-2.52, 10.13, 15.28], [7.94, 5.55, 16.53], [5.83, 7.73, 16.49], [5.02, 4.82, 16.47], [3.76, 9.9, 16.51], [2.93, 7.0, 16.5], [2.11, 4.11, 16.44], [7.12, 2.64, 16.49], [0.85, 9.16, 16.5], [0.02, 6.28, 16.49], [-0.84, 3.38, 16.48], [4.18, 1.92, 16.44], [-2.1, 8.44, 16.49], [1.24, 1.21, 16.45], [-4.26, 8.4, 1.11], [-0.23, 1.31, 1.11], [-1.6, 3.64, 1.15], [-2.9, 6.06, 1.15], [-1.56, 8.41, 1.12], [2.49, 1.34, 1.1], [1.11, 3.66, 1.11], [-0.2, 6.03, 1.11], [1.12, 8.41, 1.14], [5.19, 1.37, 1.11], [3.82, 3.7, 1.12], [2.49, 6.03, 1.14], [3.87, 8.39, 1.13], [7.89, 1.32, 1.11], [6.52, 3.72, 1.15], [5.22, 6.08, 1.11], [-2.95, 7.62, 3.35], [1.12, 0.56, 3.33], [-0.24, 2.9, 3.33], [-1.59, 5.26, 3.35], [-0.22, 7.62, 3.35], [3.84, 0.56, 3.35], [2.48, 2.91, 3.34], [1.14, 5.26, 3.33], [2.5, 7.62, 3.33], [6.57, 0.55, 3.32], [5.21, 2.9, 3.35], [3.86, 5.27, 3.34], [5.22, 7.62, 3.32], [9.28, 0.55, 3.33], [7.92, 2.9, 3.34], [6.58, 5.26, 3.33], [-1.58, 6.84, 5.54], [-2.96, 9.2, 5.56], [1.13, 2.13, 5.57], [-0.22, 4.48, 5.55], [1.14, 6.84, 5.56], [-0.24, 9.19, 5.56], [3.84, 2.13, 5.56], [2.5, 4.49, 5.54], [3.86, 6.82, 5.57], [2.49, 9.18, 5.56], [6.56, 2.12, 5.57], [5.21, 4.47, 5.56], [6.58, 6.82, 5.56], [5.2, 9.18, 5.56], [9.28, 2.12, 5.56], [7.94, 4.48, 5.56], [-0.21, 6.08, 7.77], [-1.63, 8.42, 7.78], [2.43, 1.38, 7.81], [1.19, 3.75, 7.78], [2.54, 6.08, 7.78], [1.12, 8.44, 7.78], [5.16, 1.35, 7.78], [3.86, 3.7, 7.76], [5.23, 5.98, 7.78], [3.86, 8.4, 7.78], [7.92, 1.31, 7.78], [6.58, 3.66, 7.78], [-2.92, 6.02, 7.76], [-4.34, 8.38, 7.77], [-0.26, 1.33, 7.77], [-1.56, 3.67, 7.77], [1.22, 5.4, 9.93], [-0.29, 7.7, 9.93], [3.6, 0.57, 9.96], [2.63, 3.11, 9.94], [2.51, 7.81, 9.93], [6.75, 5.15, 9.93], [5.12, 7.36, 9.96], [-4.62, 9.82, 9.96], [8.15, 2.71, 9.94], [-1.49, 5.23, 9.93], [-3.03, 7.56, 9.94], [-0.05, 2.93, 9.94], [6.43, 0.64, 9.94], [5.26, 3.02, 10.25]], "top_of_the_easiest_route_A": [[-1.74, 6.81, 17.89], [-3.87, 8.96, 17.81], [6.26, 5.95, 17.87], [-0.41, 1.74, 17.83], [4.16, 8.18, 17.8], [3.39, 5.27, 17.8], [8.43, 3.88, 17.87], [7.55, 0.94, 17.8], [1.25, 7.51, 17.8], [0.48, 4.67, 17.81], [5.47, 3.04, 17.79], [-0.9, 9.64, 17.83], [2.5, 2.42, 17.76], [-3.46, 7.29, 18.78], [5.38, 9.48, 18.75], [4.62, 6.47, 18.8], [8.8, 2.2, 18.81], [2.51, 8.69, 18.97], [1.76, 5.81, 18.75], [6.7, 4.22, 18.77], [5.82, 1.37, 18.75], [-0.46, 7.97, 18.8], [-1.16, 5.14, 18.77], [3.79, 3.55, 18.68], [-2.59, 10.16, 18.69], [0.88, 2.96, 18.69], [5.29, 10.16, 20.67], [9.23, 3.09, 20.64], [7.95, 5.56, 20.82], [6.76, 7.88, 20.67], [-2.85, 10.26, 20.67], [1.11, 3.15, 20.68], [-0.32, 5.43, 20.66], [-1.41, 7.91, 20.64], [-0.14, 10.37, 20.66], [3.84, 3.27, 20.67], [2.39, 5.57, 20.67], [1.18, 7.92, 20.71], [2.51, 10.25, 20.71], [6.53, 3.37, 20.66], [5.17, 5.69, 20.64], [3.86, 7.93, 20.71], [8.71, 2.12, 11.82], [6.61, 4.35, 11.79], [5.87, 1.35, 11.75], [4.53, 6.43, 11.82], [3.64, 3.51, 11.74], [2.88, 0.63, 11.81], [2.52, 8.6, 11.79], [1.57, 5.69, 11.9], [0.71, 2.81, 11.81], [5.38, 9.25, 11.79], [-0.42, 7.89, 11.9], [-1.34, 5.06, 11.91], [-3.48, 7.26, 11.83], [-0.94, 3.33, 12.78], [7.83, 5.55, 12.77], [7.04, 2.64, 12.69], [5.8, 7.69, 13.0], [4.89, 4.73, 12.68], [4.18, 1.82, 12.64], [3.72, 9.85, 12.77], [2.86, 6.91, 12.76], [1.99, 3.97, 12.74], [1.19, 1.1, 12.72], [0.86, 9.11, 12.77], [-0.06, 6.2, 12.83], [-2.12, 8.36, 12.74], [8.32, 3.83, 14.11], [6.24, 5.98, 14.12], [5.4, 3.08, 14.06], [4.12, 8.16, 14.12], [3.32, 5.25, 14.09], [2.46, 2.36, 14.07], [7.5, 0.92, 14.08], [1.23, 7.44, 14.12], [0.37, 4.54, 14.13], [-0.47, 1.64, 14.08], [-0.87, 9.61, 14.08], [-1.73, 6.73, 14.14], [-3.81, 8.9, 14.12], [-1.3, 5.04, 15.33], [-3.37, 7.22, 15.35], [6.66, 4.32, 15.28], [5.36, 9.41, 15.32], [4.58, 6.49, 15.33], [3.75, 3.57, 15.24], [8.71, 2.12, 15.29], [2.5, 8.64, 15.3], [1.67, 5.77, 15.3], [0.77, 2.86, 15.27], [5.83, 1.38, 15.27], [-0.43, 7.93, 15.32], [-2.56, 10.1, 15.24], [7.92, 5.53, 16.53], [5.82, 7.7, 16.51], [5.0, 4.78, 16.47], [3.73, 9.88, 16.52], [2.91, 6.98, 16.51], [2.08, 4.08, 16.44], [7.09, 2.61, 16.48], [0.82, 9.15, 16.5], [-0.01, 6.27, 16.5], [-0.87, 3.36, 16.48], [4.16, 1.89, 16.43], [-2.12, 8.43, 16.49], [1.22, 1.19, 16.45], [-4.25, 8.42, 1.1], [-0.22, 1.32, 1.11], [-1.58, 3.66, 1.14], [-2.88, 6.08, 1.15], [-1.54, 8.44, 1.12], [2.51, 1.36, 1.1], [1.13, 3.68, 1.11], [-0.18, 6.04, 1.11], [1.14, 8.43, 1.13], [5.2, 1.4, 1.11], [3.85, 3.73, 1.11], [2.5, 6.05, 1.14], [3.88, 8.41, 1.13], [7.91, 1.34, 1.1], [6.54, 3.74, 1.15], [5.24, 6.1, 1.1], [-2.91, 7.65, 3.33], [1.17, 0.59, 3.32], [-0.2, 2.94, 3.32], [-1.56, 5.29, 3.35], [-0.19, 7.66, 3.34], [3.87, 0.59, 3.34], [2.52, 2.95, 3.32], [1.17, 5.3, 3.33], [2.53, 7.65, 3.32], [6.6, 0.58, 3.32], [5.24, 2.95, 3.37], [3.89, 5.31, 3.33], [5.26, 7.65, 3.32], [9.32, 0.58, 3.31], [7.95, 2.93, 3.33], [6.61, 5.3, 3.34], [-1.54, 6.88, 5.55], [-2.91, 9.23, 5.56], [1.2, 2.18, 5.53], [-0.17, 4.52, 5.54], [1.19, 6.88, 5.56], [-0.19, 9.23, 5.54], [3.89, 2.18, 5.55], [2.56, 4.54, 5.54], [3.92, 6.9, 5.57], [2.53, 9.23, 5.56], [6.6, 2.16, 5.54], [5.27, 4.52, 5.56], [6.62, 6.89, 5.57], [5.26, 9.24, 5.54], [9.31, 2.17, 5.51], [7.98, 4.51, 5.56], [-0.16, 6.12, 7.76], [-1.58, 8.48, 7.78], [2.54, 1.45, 7.76], [1.26, 3.8, 7.76], [2.6, 6.17, 7.77], [1.17, 8.5, 7.76], [5.22, 1.42, 7.77], [3.96, 3.8, 7.79], [5.32, 6.11, 7.77], [3.95, 8.53, 7.81], [7.95, 1.38, 7.74], [6.64, 3.7, 7.76], [-2.88, 6.06, 7.77], [-4.28, 8.51, 7.83], [-0.16, 1.49, 7.66], [-1.52, 3.73, 7.75], [1.3, 5.43, 9.94], [-0.21, 7.73, 9.93], [3.64, 0.59, 9.94], [2.76, 3.08, 9.94], [2.51, 7.86, 9.93], [6.45, 0.74, 9.92], [6.72, 5.04, 9.91], [4.0, 5.47, 9.94], [-5.41, 9.84, 9.89], [8.25, 2.69, 9.95], [-1.46, 5.21, 9.93], [-2.86, 7.52, 9.91], [0.05, 3.01, 9.92], [5.46, 7.45, 10.31]]}, "run_times": ["search for forms and paths on the learned potential PET-MAD, 25 runs (107 to 185 atoms): 2 to 2,754 s each on 8 vCPUs (AMD EPYC, AMD EPYC 9755, Intel Xeon).", "search for forms and paths on the learned potential PET-MAD, 3 runs (183 to 185 atoms): 46 to 13,973 s each on 16 vCPUs (AMD EPYC, AMD EPYC 9755, Intel Xeon).", "force constants on the learned potential PET-MAD, from which DFT's optimiser starts, 31 runs (183 to 185 atoms): 64 to 684 s each on 8 vCPUs (AMD EPYC, AMD EPYC 9755, Intel Xeon).", "r²SCAN relaxations of forms, paths and saddles in the DFT code, 33 runs (183 to 185 atoms): 37 to 471 s each on one H100.", "r²SCAN single point, with a search for lower electronic states, in the DFT code, 27 runs (107 to 185 atoms): 41 to 76 s each on one H100.", "PBEsol stresses of the perfect crystal, for its lattice, in the DFT code (1 atoms): 5 s on 16 vCPUs (AMD EPYC).", "PBEsol single point, with a search for lower electronic states, in the DFT code, 12 runs (107 to 185 atoms): 24 to 38 s each on one H100.", "RPBE stresses of the perfect crystal, for its lattice, in the DFT code (1 atoms): 5 s on 16 vCPUs (AMD EPYC).", "RPBE single point, with a search for lower electronic states, in the DFT code, 12 runs (107 to 185 atoms): 23 to 47 s each on one H100.", "r²SCAN single point, with a search for lower electronic states, in the DFT code, 2 runs (108 to 184 atoms): 49 to 69 s each on one H200.", "PBEsol single point, with a search for lower electronic states, in the DFT code, 2 runs (108 to 184 atoms): 20 to 37 s each on one H200.", "RPBE single point, with a search for lower electronic states, in the DFT code, 2 runs (108 to 184 atoms): 27 to 37 s each on one H200.", "r²SCAN relaxations of forms, paths and saddles in the DFT code, 6 runs (107 to 108 atoms): 341 to 806 s each on 8 vCPUs (AMD EPYC, AMD EPYC 9755, Intel Xeon)."]}